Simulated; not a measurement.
{"formula": "SrYPt4Si4", "space_group": "P4mm", "property": "electric field gradients and quadrupole couplings", "method": {"name": "r²SCAN", "program": "dft", "known_error": "These runs use's own PAW data, which differ from the ground state's."}, "notes": ["The gradients are for atoms at rest. Vzz is the tensor's principal value of largest size. A coupling is the size of eQVzz/h, for the isotope's tabulated quadrupole moment Q (Stone, IAEA, INDC(NDS)-0833, 2021). A site's number counts its element's sites in the structure's order.", "Spin–orbit coupling is left out, which can move the gradients at and beside Pt. In our tests it moved some heavy elements' by next to nothing, and Bi's in Bi₂Se₃ by over half."], "caution": "Some of these results are doubtful; see the notes after them.", "structure": {"cell": {"a": 4.23, "c": 9.909}, "sites": [["Sr", "1a", 0, 0, 0], ["Y", "1b", 0.5, 0.5, 0.4893], ["Pt", "1a", 0, 0, 0.3745], ["Pt", "1b", 0.5, 0.5, 0.1283], ["Pt", "2c", 0.5, 0, 0.7404], ["Si", "1a", 0, 0, 0.6147], ["Si", "1b", 0.5, 0.5, 0.8731], ["Si", "2c", 0.5, 0, 0.2514]], "relaxed_in": "r²SCAN", "starting_structure": "a calculated one, made by putting other elements into a structure from the Materials Project or the Crystallography Open Database and relaxing it with the learned potential PET-OMat"}, "values": {"sites": {"Sr": {"Vzz_1e21_V_per_m2": 2.14, "asymmetry": 0.0, "isotope": "87Sr", "quadrupole_coupling_size_MHz": 15.8, "highest_NQR_line_MHz": 2.63}, "Y": {"Vzz_1e21_V_per_m2": 2.31, "asymmetry": 0.0}, "Pt1": {"Vzz_1e21_V_per_m2": 1.61, "asymmetry": 0.0, "Vzz_axis": "along c (towards a neighbouring Si)"}, "Pt2": {"Vzz_1e21_V_per_m2": -1.93, "asymmetry": 0.0, "Vzz_axis": "along c (towards a neighbouring Si)"}, "Pt3": {"Vzz_1e21_V_per_m2": -1.06, "asymmetry": 0.75, "Vzz_axis": "at right angles to c"}, "Si1": {"Vzz_1e21_V_per_m2": -1.03, "asymmetry": 0.0}, "Si2": {"Vzz_1e21_V_per_m2": -0.31, "asymmetry": 0.0}, "Si3": {"Vzz_1e21_V_per_m2": -2.98, "asymmetry": 0.11}}}, "ground_state": {"method": "r²SCAN", "program": "dft", "energy_above_hull_meV_per_atom": 15, "magnetic_order": "none"}, "notes_on_the_results": {"notes": ["At Pt1, a coarser mesh of k-points changes the gradient by 8%.", "At Pt2, a coarser mesh of k-points changes the gradient by 9%.", "At Pt3, a coarser mesh of k-points changes the gradient by 9%.", "By Löwdin's projections in the DFT code, Pt1's d orbitals hold 8.92 electrons, and dxy + dx²−y² − (dxz + dyz)/2 − dz² is −0.07, with z along the axis of Vzz; Pt2's d orbitals hold 8.94 electrons, and dxy + dx²−y² − (dxz + dyz)/2 − dz² is −0.05, with z along the axis of Vzz; Pt3's d orbitals hold 8.99 electrons, and dxy + dx²−y² − (dxz + dyz)/2 − dz² is +0.02, with z along the axis of Vzz. These counts move charge from anions to cations, so they compare only between sites with like neighbours, and to about 0.03 electron. A positive imbalance makes Vzz more positive, but uneven p orbitals, which aren't counted, often outweigh it.", "The gradient at Pt1, Pt2 and Pt3 is what is left of large parts that cancel.", "At Sr, Y, Si1, Si2 and Si3, a coarser mesh of k-points may change the gradient by up to a quarter, or by 0.04 × 10²¹ V/m² where it is small.", "We haven't compared a gradient at Pt1, Pt2 and Pt3 with measurement, so the known error doesn't cover it."]}, "run_times": {"this_property": ["r²SCAN single point with electric field gradients (10 atoms, 2,250 k-points): 3.7 min on 4 vCPUs (Intel Xeon).", "r²SCAN single point with electric field gradients on a coarser k-mesh as a check (10 atoms, 1,024 k-points): 34 s on 4 vCPUs (Intel Xeon).", "r²SCAN single point (10 atoms, 486 k-points): 30 s on 4 vCPUs (AMD EPYC).", "Together these used 19 vCPU-minutes."]}}